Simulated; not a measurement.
{"formula": "MgCdGe2O6", "space_group": "C2/c", "property": "electric field gradients and quadrupole couplings", "method": {"name": "r²SCAN", "program": "dft", "known_error": "In our tests on 74 crystals, 83 quadrupole couplings of various elements lay typically 10% from the measured ones, and within 25% four times in five, though small ones can be far off."}, "notes": ["The gradients are for atoms at rest. Vzz is the tensor's principal value of largest size. A coupling is the size of eQVzz/h, for the isotope's tabulated quadrupole moment Q (Stone, IAEA, INDC(NDS)-0833, 2021). A site's number counts its element's sites in the structure's order.", "The remaining notes are on the crystal's structure and ground state.", "The gap in r²SCAN is typically 20 to 30% too narrow, by our tests."], "caution": "Some of these results are doubtful; see the notes after them.", "structure": {"cell": {"a": 9.816, "b": 9.466, "c": 5.238, "beta": 99.63}, "sites": [["Mg", "4e", 0, 0.2242, 0.25], ["Cd", "4e", 0, 0.5948, 0.25], ["Ge", "8f", 0.1966, 0.091, 0.7817], ["O", "8f", 0.1125, 0.225, 0.6035], ["O", "8f", 0.1238, 0.3963, 0.1577], ["O", "8f", 0.1446, 0.068, 0.0956]], "relaxed_in": "r²SCAN", "starting_structure": "a calculated one from the Alexandria database"}, "values": {"sites": {"Mg": {"Vzz_1e21_V_per_m2": -2.88, "asymmetry": 0.08, "Vzz_axis": "towards a neighbouring O", "isotope": "25Mg", "quadrupole_coupling_size_MHz": 13.9, "highest_NQR_line_MHz": 4.15}, "Cd": {"Vzz_1e21_V_per_m2": 5.61, "asymmetry": 0.94}, "Ge": {"Vzz_1e21_V_per_m2": -10.7, "asymmetry": 0.52, "isotope": "73Ge", "quadrupole_coupling_size_MHz": 50.7, "highest_NQR_line_MHz": 8.27}, "O1": {"Vzz_1e21_V_per_m2": 10.9, "asymmetry": 0.47, "isotope": "17O", "quadrupole_coupling_size_MHz": 6.77, "highest_NQR_line_MHz": 1.95}, "O2": {"Vzz_1e21_V_per_m2": 9.14, "asymmetry": 0.22, "isotope": "17O", "quadrupole_coupling_size_MHz": 5.66, "highest_NQR_line_MHz": 1.68}, "O3": {"Vzz_1e21_V_per_m2": -10.8, "asymmetry": 0.95, "isotope": "17O", "quadrupole_coupling_size_MHz": 6.67, "highest_NQR_line_MHz": 1.78}}}, "ground_state": {"method": "r²SCAN", "program": "dft", "energy_above_hull_meV_per_atom": 30, "magnetic_order": "none"}, "notes_on_the_results": {"notes": ["Where the asymmetry is near 1, Vzz's sign and axis say little."]}, "run_times": {"this_property": ["r²SCAN single point with electric field gradients (20 atoms, 196 k-points): 10 s on 16 vCPUs (Intel Xeon)."]}}